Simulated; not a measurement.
{"formula": "Be2Si2AsP3", "space_group": "C2", "property": "spontaneous polarisation and its reversal", "method": {"name": "r²SCAN, with a search for a non-polar structure from which the Berry phase could be followed, at 0 K", "program": "The DFT code, with our own scripts for that search", "known_error": "The error of these figures isn't known, since our tests against measurement counted no such run."}, "notes": ["Of six far references that were found, DFT was given only the one that a learned potential, PET-OMat, chose after relaxing each itself. No value here is the potential's.", "The search can miss a real ferroelectric, as in our tests it did NaNO₂, which reverses by turning its groups.", "The remaining notes are on the crystal's structure and ground state.", "The gap in r²SCAN is typically 20 to 30% too narrow, by our tests."], "caution": "Some of these results are doubtful; see the notes after them.", "structure": {"cell": {"a": 11.519, "b": 5.168, "c": 5.174, "beta": 116.53}, "sites": [["Be", "4c", 0.128, 0, 0.8702], ["Si", "4c", 0.1268, 0.4867, 0.3824], ["As", "2a", 0, 0.761, 0], ["P", "2b", 0, 0.2283, 0.5], ["P", "4c", 0.25, 0.2424, 0.2379]], "relaxed_in": "r²SCAN", "starting_structure": "a calculated one from the Open Quantum Materials Database"}, "values": {"spontaneous_polarisation_μC_per_cm2": null, "switching_barrier_upper_bound_meV_per_atom": null, "polar_well_depth_upper_bound_meV_per_atom": null, "ideal_switching_field_upper_bound_MV_per_cm": null}, "ground_state": {"method": "r²SCAN", "program": "dft", "energy_above_hull_meV_per_atom": 4, "magnetic_order": "none"}, "notes_on_the_results": {"notes": ["This run failed a check, so its figures are only in these notes, as calculated, and aren't given as values. The non-polar structure that was found is so distant that, without a firm path to it, it says little of the polar well.", "No polarisation or barrier is given. The reference is a non-polar structure halfway to the reversed crystal, but it has no gap, or one under 0.15 eV, in r²SCAN (whose gaps are usually too narrow). Each atom is taken straight to a nearby place of its kind in the reversed copy, so routes on which a group turns far, and most on which layers slide, aren't tried.", "Relaxed with its symmetry held, the reference has space group Immm, and came out 837 meV per atom above the crystal.", "With its own axes and origin, it has a = 3.651 Å, b = 5.25 Å and c = 12.421 Å, with Be at 4i (0, 0, 0.4109), Si at 4i (0, 0, 0.16), As at 2b (0, 0.5, 0.5), P at 2d (0.5, 0, 0.5) and P at 4j (0.5, 0, 0.305).", "The reference lies so high that it says little of how firmly the crystal is polar, and no depth is given for the polar well.", "The search found only far references, which take a large shear, or a shift of over 1.2 Å for some atom or 0.56 Å as a root mean square. A real crystal may well not switch by so long a route."]}, "run_times": {"this_property": ["The learned potential PET-OMat, screening of polarisation-switching paths (8 atoms, 6 paths): 19 s on 4 vCPUs (Intel Xeon).", "r²SCAN relaxation (8 atoms, 64 k-points, 23 steps): 27 s on 4 vCPUs (AMD EPYC).", "r²SCAN relaxation, 2 runs (8 atoms): 13 s (768 k-points, 7 steps) and 15 s (320 k-points, 8 steps) on 16 vCPUs.", "Together these used 11 vCPU-minutes."]}}